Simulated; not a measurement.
{"formula": "U2ZrS5", "space_group": "Pnma", "property": "orbital make-up of the electronic states", "method": {"name": "r²SCAN, with Löwdin's projections of the states", "program": "our DFT code", "known_error": "In our tests on 61 crystals, our DFT code and VASP agreed within 0.05 eV on a centre and 1 point on a share nine times in ten, but another choice of orbitals often changes a share by 10 to 60% of itself, and typically moves a centre by 0.1 eV, or by 0.3 for an early metal's d and 0.7 for a metal's p."}, "notes": ["Our DFT code projects the states on free atoms' orbitals, made orthogonal by Löwdin's method, and our own script averages over energy, so counts and shares are approximate.", "A shell's centre is the mean energy of the middle 80% of its filled states, over all its element's atoms, and its marks are the means around their 10% and 90% points. Its count includes its share of the bonds, so a formally empty shell has one too.", "Energies are from the Fermi level, and states are counted down to −12 eV, or −17 for U 6d, Zr 4d and S 3p. A shell may have gaps between its marks, so its centre is a mean and needn't be a level. Weight in a distant band can pull a mark far out, and the centre too.", "In reality the 5f states of U are much changed by spin–orbit coupling and by correlation, which are left out, so their figures are only a rough guide.", "Densities of states are of both spins, and are converged to about 5%, except beside narrow peaks and in dips. Those at the Fermi level are averaged over about 0.1 eV, so beside a steep edge they take in its tail.", "The rest of the states lies in shells that aren't named, such as most elements' outer s, or in no orbital, as between the atoms. Most metals' empty p shells aren't projected on, so their neighbours' counts and shares take in part of that weight.", "The d shell of U is wide enough to take in part of the neighbours' states, so its weight in the filled states and at the Fermi level can be too high.", "The remaining notes are on the crystal's structure and ground state.", "A partly filled 5f shell has several states in r²SCAN, and a calculation can end in one that is up to 0.1 eV per atom above the lowest, with another gap and another ranking of the magnetic orders.", "The ground state's moments on uranium are the spins alone, without the orbital moments that spin–orbit coupling brings. The real moments on uranium, and their order, may be quite different, or they may vanish.", "r²SCAN puts the filled 5f levels of uranium too high and the empty ones too low, which can close a gap, and then makes its magnetic order unreliable.", "r²SCAN can give a metal moments that are too large, or that the real one lacks, and can choose the wrong order."], "caution": "The crystal's structure or ground state is in some doubt; see the notes after the results.", "structure": {"cell": {"a": 11.658, "b": 7.863, "c": 7.397}, "sites": [["U", "8d", 0.1783, 0.0006, 0.03], ["Zr", "4c", 0.4945, 0.25, 0.0766], ["S", "4c", 0.2075, 0.25, 0.3167], ["S", "4c", 0.3168, 0.25, 0.8401], ["S", "4c", 0.4973, 0.25, 0.4463], ["S", "8d", 0.0885, 0.0367, 0.6647]], "relaxed_in": "r²SCAN", "starting_structure": "a calculated one from the Materials Project"}, "values": {"filled_shells": {"U 6d": {"electrons_per_atom": 2.1, "centre_eV": null, "lower_mark_eV": null, "upper_mark_eV": -2.2}, "U 5f": {"electrons_per_atom": 3.1, "centre_eV": -0.6, "lower_mark_eV": -2.9, "upper_mark_eV": -0.2}, "Zr 4d": {"electrons_per_atom": 2.6, "centre_eV": null, "lower_mark_eV": null, "upper_mark_eV": -2.2}, "S 3p": {"electrons_per_atom": 4.5, "centre_eV": -4.14, "lower_mark_eV": -5.9, "upper_mark_eV": -2.5}}, "states_at_the_fermi_level_per_eV_per_atom": 0.087, "mean_states_per_eV_per_atom_in_ranges_from_the_fermi_level": {"−1.5 to 0 eV": 0.5, "−0.3 to 0 eV": 0.48, "0 to 0.3 eV": 0.13, "0 to 1.5 eV": 0.85}, "shares_at_the_fermi_level_percent": {"U 5f": 73, "U 6d": 14, "S 3p": 6, "Zr 4d": 4, "the rest": 2}, "states_at_the_fermi_level_per_eV_per_atom_of_its_element": {"U 6d": 0.048, "U 5f": 0.25, "Zr 4d": 0.029, "S 3p": 0.009}}, "ground_state": {"method": "r²SCAN", "program": "our DFT code", "energy_above_hull_meV_per_atom": 0, "magnetic_order": "ferromagnetic", "kind_of_order_is_decided_in_this_method": false}, "notes_on_the_results": {"notes": ["Part of U 6d lies far down, among the s bands, which pull its lower mark down to −13.8 eV, and can pull its centre too, which comes out at −5.81 eV, so neither is given as a value.", "Part of Zr 4d lies far down, among the s bands, which pull its lower mark down to −10.9 eV, and can pull its centre too, which comes out at −4.73 eV, so neither is given as a value.", "Within 1.5 eV of the Fermi level the density of states, per eV and atom and averaged over about 0.1 eV, is highest (1.73) at −0.40 eV. It stays above half of that from −0.68 to −0.23 eV. Unaveraged, it is under 0.002, as in a gap or a very light band, from about −1.63 to −0.83 eV.", "The remaining notes are on the crystal's structure and ground state.", "The magnetic order is undecided, since the lowest states are too close to rank with confidence.", "The ground state's bands, in r²SCAN, touch or overlap only slightly, and that functional can close a real gap.", "Spin–orbit coupling takes the ground state's density of states at the Fermi level from 0.09 to 0.14 per eV per atom."]}, "run_times": {"this_property": ["Our DFT code, r²SCAN single point with density of states (32 atoms, 75 k-points, 486-point k-mesh for the density of states, spin-polarised): 7.3 min on 16 vCPUs (AMD EPYC)."]}}